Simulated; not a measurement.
{"property": "how strain changes a hop's barrier", "host": "monoclinic HfO2", "formula": "HfO2", "defect": "an interstitial In", "symbol": "In_i", "method": "Plane-wave PAW DFT, in a supercell of 144 sites with one k-point away from Γ, Gaussian smearing of 0.01 eV and no symmetry, at 0 K and without vibrations, dispersion or spin–orbit coupling. The starts are the lowest form and the highest saddle of the lowest path for long-range travel that a search with elastic bands had found in r²SCAN, without strain and with an older build. r²SCAN relaxed the atoms to 0.005 eV/Å without strain, and to 0.01 at each strain of the series. The saddle, to twice those forces, came from a minimum-mode search that tested its curvature and order once but not its ends, and was mostly followed by relaxations across that mode and our own Newton steps along it. HSE06 and PBEsol each moved the atoms again, without strain. Each method has its own lattice and elastic constants, and its cutoff's middle is 570 eV in r²SCAN, 510 eV in HSE06 and 510 eV in PBEsol. Each relaxed cell was searched for lower electronic states. A strained one starts from the unstrained structure and magnetic order, so another form may come lower under strain. Dipoles come from the stress less the perfect supercell's, averaged over the defect's own symmetry. Charged formation energies have Kumagai and Oba's correction, with r²SCAN's static permittivity and its slope in the strain. Their dipoles take the band edge's own slope, in place of the program's estimated offset. A barrier is a plain difference of energies.", "known_error": "This kind missed its check against measurements. The main methods missed five measured migration volumes, all small, by 93% of their mean size on average. Only one was in a host with a gap, germanium, where r²SCAN has the right sign but over twice the size. No saddle's anisotropy was checked. A migration volume can depend on the supercell's size, mostly in oxides and Ge. In r²SCAN a larger supercell changed 13 of 77 migration volumes by over 10% and 0.5 Å³, with a median of 19% among those. Ten of them were among the 32 in oxides, and two among the five in Ge.", "definitions": "Strain and stress are positive in tension. The conventional cell's a lies along x and its b in the plane of x and y, and tensors are listed as xx, yy, zz, yz, xz and xy. The elastic dipole is minus the formation energy's slope in the strain, with the atoms' chemical potentials fixed. The relaxation volume is that energy's slope in the pressure, where 1 Å³ is 6.24 meV/GPa. It's the crystal's change of volume at a fixed number of sites. An atom's listed neighbours are only its nearest, and may leave out bonds that are over about a tenth longer. A charged defect's values depend on where its electrons go, and have the Fermi level tied to the valence band's top unless they name the conduction band. Where a strain splits either edge, dipoles and slopes take its mean. The barrier is the saddle's energy over the lowest form's, which needn't lie beside it, and leaves out the defect's formation. The migration dipole is the saddle's less the mean over the lowest form's orientations, and a positive migration volume means that pressure raises the barrier. Under biaxial strain the crystal is a film on the named plane with a free face, and under uniaxial stress a bar along the named direction with free sides, both by linear elasticity.", "notes": ["Another path's top lay within 0.15 eV of this saddle, and could come lower under strain.", "This charge needn't be the stable one at a given Fermi level.", "The series changes the barrier by more than the margin at which the search met another saddle on this path. No such rival was strained, so at the larger strains this needn't be the barrier to travel.", "Without strain, one such path runs only within one plane, or any equivalent one, and the search found none as low that spreads further.", "At a biaxial strain of +2% in r²SCAN, the saddle may have changed its form, as an atom moved 0.37 Å."], "host_crystal": {"space_group": "P2_1/c", "a_b_c_Å": {"r²SCAN": [5.113, 5.182, 5.295], "HSE06": [5.127, 5.174, 5.302], "PBEsol": [5.096, 5.177, 5.271]}, "β_in_r²SCAN_degrees": 99.5, "volume_per_atom_Å3": {"r²SCAN": 11.53, "HSE06": 11.56, "PBEsol": 11.43}, "bulk_modulus_GPa": {"r²SCAN": 195, "HSE06": 209, "PBEsol": 185}, "elastic_constants_in_r²SCAN_GPa": {"C11": 346, "C12": 180, "C13": 97, "C15": 48, "C22": 431, "C23": 173, "C25": -9, "C33": 280, "C35": 8, "C44": 96, "C46": -11, "C55": 100, "C66": 142}, "band_gap_eV": {"r²SCAN": 4.59, "HSE06": 5.72, "PBEsol": 3.97}, "gap_under_pressure_meV_per_GPa": {"r²SCAN": 5.4, "HSE06": 0.4, "PBEsol": 9.3}}, "lowest_form": {"charge": 3, "net_spin_μB": 0, "structure_in_r²SCAN": {"point_group_within_0.1_Å": "1", "in_words": "One In lies between the sites, with 5 O at 2.02 to 2.14 Å, 1 Hf at 2.63 Å and 1 Hf at 2.79 Å. The host's other largest moves are Hf by 0.45 Å and Hf by 0.35 Å.", "nearest_atoms_Å": ["In 0.00 0.00 0.00", "O -0.39 1.10 1.65", "O -0.95 -1.62 0.75", "O -0.38 -0.68 -1.95", "O 0.17 1.84 -1.02", "O 1.87 -0.99 -0.34", "Hf 1.60 0.48 -2.03", "Hf -2.33 -0.05 1.53"]}, "Bader_charges_and_volumes_in_r²SCAN": "In +1.81 e and 10.8 Å³; the perfect host's Hf +2.73 e and 9.8 Å³; the perfect host's O -1.36 e and 12.4 Å³", "elastic_dipole_eV": {"r²SCAN": [10.0, 26.6, 19.7, -0.1, -4.6, 6.9], "HSE06": [11.1, 26.4, 22.4, -0.4, -5.0, 6.8], "PBEsol": [8.3, 25.6, 17.1, 0.0, -3.8, 6.6]}, "relaxation_volume_Å3": {"r²SCAN": 14.1, "HSE06": 14.8, "PBEsol": 12.9}, "relaxation_volume_with_the_Fermi_level_at_the_conduction_band_Å3": {"r²SCAN": 16.7, "HSE06": 15.0, "PBEsol": 17.4}}, "saddle": {"charge": 3, "net_spin_μB": 0, "structure_in_r²SCAN": {"point_group_within_0.1_Å": "1", "in_words": "One In lies between the sites, with 4 O at 2.01 to 2.12 Å, 2 O at 2.33 to 2.38 Å and 3 Hf at 2.79 to 2.86 Å. One Hf lies between the sites, with 4 O at 1.92 to 2.14 Å and 1 O at 2.43 Å. A site of Hf, which in the perfect crystal has 7 neighbours at a mean 2.15 Å, is empty, with 1 O at 2.01 Å and 6 O at 2.16 to 2.46 Å from its middle. The host's other largest moves are O by 0.53 Å, O by 0.34 Å and Hf by 0.33 Å.", "nearest_atoms_Å": ["Hf 1.31 0.17 -0.30", "In -1.85 -0.07 -0.19", "O 2.27 1.25 0.97", "O 1.76 -1.73 -0.28", "O -3.05 1.16 0.88", "O 1.30 -0.76 2.23", "O -0.19 1.40 -0.89", "O -0.49 -1.11 -1.29", "O -3.35 -1.52 -0.25", "O -1.25 -1.28 1.44", "O 2.44 1.49 -1.55", "O -2.45 1.64 -1.74", "O -0.76 1.56 1.74", "Hf -1.23 0.33 -2.88", "Hf -1.67 2.72 0.14", "Hf -1.65 -2.90 0.10"]}, "Bader_charges_and_volumes_in_r²SCAN": "In +1.84 e and 10.6 Å³; Hf +2.66 e and 10.8 Å³", "elastic_dipole_eV": {"r²SCAN": [22.7, 32.0, 36.4, 5.4, -0.7, 0.2], "HSE06": [22.7, 31.8, 38.2, 5.2, -0.5, 0.3], "PBEsol": [20.3, 31.9, 31.0, 5.1, -0.6, 0.2]}, "relaxation_volume_Å3": {"r²SCAN": 25.1, "HSE06": 24.0, "PBEsol": 23.1}, "relaxation_volume_with_the_Fermi_level_at_the_conduction_band_Å3": {"r²SCAN": 27.7, "HSE06": 24.2, "PBEsol": 27.6}}, "hop": {"largest_moves_between_its_ends": "Hf by (0.9, 0.2, -1.2) Å and In by (1.1, 0.0, 1.0) Å", "barrier_eV": {"r²SCAN": 2.39, "HSE06": 2.3, "PBEsol": 2.36}, "migration_dipole_eV": {"r²SCAN": [12.8, 5.5, 16.7, 5.4, 3.9, 0.2], "HSE06": [11.6, 5.3, 15.8, 5.2, 4.5, 0.3], "PBEsol": [12.1, 6.3, 13.9, 5.1, 3.2, 0.2]}, "migration_volume_Å3": {"r²SCAN": 11.0, "HSE06": 9.2, "PBEsol": 10.2}, "slopes_of_the_barrier": {"meV_per_%_of_biaxial_strain": {"(0 0 1)": {"r²SCAN": -11, "HSE06": -8, "PBEsol": -45}}, "meV_per_%_of_strain_under_uniaxial_stress": {"[1 0 0]": {"r²SCAN": -71, "HSE06": -54, "PBEsol": -67}}}, "classical_rates_with_an_assumed_prefactor_of_1e13_per_s": {"at_400_°C": {"log10_of_hops_per_s": {"r²SCAN": -4.9, "HSE06": -4.2, "PBEsol": -4.7}, "factor_at_1_GPa_of_pressure": {"r²SCAN": 0.31, "HSE06": 0.37, "PBEsol": 0.33}, "range_of_the_methods_in_decades": 0.6}, "at_1000_°C": {"log10_of_hops_per_s": {"r²SCAN": 3.5, "HSE06": 3.9, "PBEsol": 3.7}, "factor_at_1_GPa_of_pressure": {"r²SCAN": 0.53, "HSE06": 0.59, "PBEsol": 0.56}, "range_of_the_methods_in_decades": 0.3}}}, "agreement_of_the_methods": "Each of the defect's volumes and slopes has 3 methods. Of the 7 that aren't close to zero, they agree on every sign, and their range is a median 14% of the largest size.", "series_in_r²SCAN": {"hydrostatic_pressure": {"volume_change_%": [-1.5, 0.0, 1.5], "pressure_GPa": [2.81, 0.0, -3.03], "lowest_form": {"mean_distance_from_In_to_its_5_nearest_O_Å": [2.076, 2.081, 2.087]}, "saddle": {"mean_distance_from_In_to_its_4_nearest_O_Å": [2.063, 2.065, 2.073]}, "barrier_eV": [2.592, 2.388, 2.195]}, "biaxial_strain_on_(0 0 1)": {"strain_%": [-2.0, -1.0, 0.0, 1.0, 2.0], "stress_GPa": [-8.93, -4.41, 0.0, 4.25, 8.31], "volume_change_per_unit_strain": 1.05, "lowest_form": {"mean_distance_from_In_to_its_5_nearest_O_Å": [2.079, 2.079, 2.081, 2.084, 2.088]}, "saddle": {"mean_distance_from_In_to_its_4_nearest_O_Å": [2.062, 2.063, 2.065, 2.07, 2.098]}, "barrier_eV": [2.405, 2.398, 2.388, 2.373, 2.289]}, "uniaxial_stress_along_[1 0 0]": {"strain_%": [-1.0, 0.0, 1.0], "stress_GPa": [-2.36, 0.0, 2.48], "volume_change_per_unit_strain": 0.52, "lowest_form": {"mean_distance_from_In_to_its_5_nearest_O_Å": [2.08, 2.081, 2.082]}, "saddle": {"mean_distance_from_In_to_its_4_nearest_O_Å": [2.062, 2.065, 2.07]}, "barrier_eV": [2.467, 2.388, 2.325]}}, "run_times": ["r²SCAN relaxation and search for lower states of the perfect supercell, in the DFT code (144 atoms): 178 s on 16 vCPUs (AMD EPYC).", "r²SCAN relaxation and search for lower states, in the DFT code (145 atoms): 298 s on 16 vCPUs (AMD EPYC).", "r²SCAN relaxations and searches for lower states under strain of the perfect supercell, in the DFT code, 3 runs (144 atoms): 237 to 475 s each on 16 vCPUs (AMD EPYC).", "r²SCAN relaxations and searches for lower states under strain, in the DFT code (145 atoms): 2,073 s on 16 vCPUs (AMD EPYC).", "r²SCAN saddle search and search for lower states, in the DFT code (145 atoms): 858 s on 16 vCPUs (AMD EPYC).", "r²SCAN saddle searches and searches for lower states under strain, in the DFT code (145 atoms): 3,887 s on 16 vCPUs (AMD EPYC).", "HSE06 relaxation and search for lower states of the perfect supercell, in the DFT code (144 atoms): 42 s on one H200.", "HSE06 relaxation and search for lower states, in the DFT code (145 atoms): 41 s on one H200.", "HSE06 saddle search and search for lower states, in the DFT code (145 atoms): 60 s on one H200.", "PBEsol relaxation and search for lower states of the perfect supercell, in the DFT code (144 atoms): 105 s on 8 vCPUs (AMD EPYC).", "PBEsol relaxation and search for lower states, in the DFT code (145 atoms): 206 s on 8 vCPUs (AMD EPYC).", "PBEsol saddle search and search for lower states, in the DFT code (145 atoms): 242 s on 8 vCPUs (AMD EPYC)."]}